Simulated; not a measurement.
{"formula": "Sr2Zn3Al4Sn", "space_group": "P-4m2", "property": "relaxed structure and formation energy", "method": {"name": "r²SCAN", "program": "dft", "known_error": "On alloys and other crystals with few anions or none in our tests, it missed measured formation enthalpies by 0.05 eV per atom and volumes by 1.5% on average. Its competing phases and elements may have used any of our builds. Put on one zero, their energies agreed within 0.13 meV per atom in nine of ten, but about one magnetic run in fifty ended in another state."}, "notes": ["A learned potential took the relaxation's first steps, and DFT finished it. No distortion of lower symmetry was looked for, except any that an order of spins or orbitals brings, so the crystal may be unstable against one.", "The values with spin–orbit coupling rest on a further run, with no atom moved. All the others leave it out.", "The hull is built from a list of measured and predicted phases of these elements, in the same method. Most of those were relaxed by a learned potential and then loosely by DFT, which in a few left the potential's cell as it was.", "The states at the Fermi level are averaged over about 0.1 eV.", "A label such as Zn1 counts that element's sites, in the structure's order.", "The formation energy is relative to fcc Sr (ferromagnetic in r²SCAN, unlike the real metal; the moments lower that metal by about 8 meV per Sr atom), hcp Zn, fcc Al and grey Sn.", "Our list of phases has no other structure of this formula, so none was compared.", "r²SCAN puts grey tin, the reference for Sn, about 0.1 eV per atom too far below white tin, the metal (against the real difference in Mehl et al., arXiv:2010.07168). So a metal's formation energy can be about 0.1 eV too high for each Sn atom, as our fit to measured intermetallics also finds, with a wide scatter. That changes its energy above the hull only where elemental Sn is a competing phase."], "structure": {"cell": {"a": 4.349, "c": 11.427}, "sites": [["Sr", "2g", 0, 0.5, 0.2583], ["Zn", "1a", 0, 0, 0], ["Zn", "2g", 0, 0.5, 0.6308], ["Al", "1c", 0.5, 0.5, 0.5], ["Al", "1d", 0, 0, 0.5], ["Al", "2g", 0, 0.5, 0.8533], ["Sn", "1b", 0.5, 0.5, 0]], "relaxed_in": "r²SCAN", "before_relaxation": {"source": "a calculated one from the Alexandria database", "space_group": "P-4m2", "cell": {"a": 4.395, "c": 11.424}, "sites": [["Sr", "2g", 0, 0.5, 0.2569], ["Zn", "1a", 0, 0, 0], ["Zn", "2g", 0, 0.5, 0.6309], ["Al", "1c", 0.5, 0.5, 0.5], ["Al", "1d", 0, 0, 0.5], ["Al", "2g", 0, 0.5, 0.8535], ["Sn", "1b", 0.5, 0.5, 0]]}}, "values": {"formation_energy_eV_per_atom": -0.301, "energy_above_hull_meV_per_atom": 55, "cohesive_energy_eV_per_atom": 2.86, "band_gap_eV": 0.0, "states_at_fermi_level_per_eV_per_atom": 0.26, "unenhanced_sommerfeld_coefficient_mJ_per_K2_per_mol_of_atoms": 0.61, "density_g_per_cm3": 4.59, "volume_Å3_per_atom": 21.61, "magnetic_order": "none", "formation_energy_with_spin_orbit_eV_per_atom": -0.301, "band_gap_with_spin_orbit_eV": 0.0, "states_at_fermi_level_with_spin_orbit_per_eV_per_atom": 0.26, "dimensions_of_bonding": 3, "is_polar": false, "nearest_neighbours_Å": {"Zn–Al": 2.54, "Al–Sn": 2.75, "Sr–Zn": 3.33}, "neighbours": {"Sr": "6 Zn (4 at 3.33 and 2 at 3.67 Å), 8 Al (4 at 3.33 and 4 at 3.52 Å) and 2 Sn at 3.67 Å", "Zn1": "4 Al at 2.75 Å, 4 Sn at 3.08 Å and 4 Sr at 3.67 Å [distorted cuboctahedron]", "Zn2": "5 Al (1 at 2.54 and 4 at 2.64 Å) and 4 Sr at 3.33 Å", "Al1 and Al2": "4 Zn at 2.64 Å, 4 Al at 3.08 Å and 4 Sr at 3.52 Å [distorted cuboctahedron]", "Al3": "3 Zn (1 at 2.54 and 2 at 2.75 Å), 2 Sn at 2.75 Å and 4 Sr at 3.33 Å", "Sn": "4 Al at 2.75 Å, 4 Zn at 3.08 Å and 4 Sr at 3.67 Å [distorted cuboctahedron]"}, "lowest_mixture_of_other_formulas": [{"formula": "SrZnAl3", "space_group": "I4mm", "share_of_atoms": 0.457, "formation_energy_eV_per_atom": -0.316, "structure_is_by_analogy": true}, {"formula": "SrZnSn", "space_group": "P6_3/mmc", "share_of_atoms": 0.3, "formation_energy_eV_per_atom": -0.62, "structure_is_from": "the Materials Project"}, {"formula": "Al", "share_of_atoms": 0.126}, {"formula": "Sr4Zn51", "space_group": "R-3", "share_of_atoms": 0.117, "formation_energy_eV_per_atom": -0.219, "structure_is_from": "the Materials Project"}], "energy_above_that_mixture_meV_per_atom": 55}, "notes_on_the_results": {"notes": ["No lower state came from starting with parallel spins."]}, "run_times": {"relaxation_and_ground_state": ["The learned potential PET-MAD, first guess at the structure, which DFT may not use (10 atoms): 15 s on 4 vCPUs (AMD EPYC).", "r²SCAN single point, 5 runs (10 atoms): from 10 s (144 k-points, light settings) to 25 s (144 k-points, spin-polarised, light settings) on 4 vCPUs (AMD EPYC), summing to 92 s.", "r²SCAN relaxation (10 atoms, 196 k-points, 8 steps): 14 s on 16 vCPUs (AMD EPYC).", "r²SCAN single point with band energies (10 atoms, 196 k-points, bands at 121 k-points): 8 s on 16 vCPUs (AMD EPYC).", "r²SCAN single point with density of states (10 atoms, 147 k-points, 1,176-point k-mesh for the density of states): 8 s on 16 vCPUs (AMD EPYC).", "r²SCAN+SOC single point with density of states (10 atoms, 147 k-points, 1,176-point k-mesh for the density of states): 31 s on 16 vCPUs (AMD EPYC).", "Together these used 23 vCPU-minutes."]}}